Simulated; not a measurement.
{"formula": "Zr2Pd3Cu4", "space_group": "C2/m", "property": "optical response and colour of a metal", "method": {"name": "r²SCAN", "program": "dft", "known_error": "In our tests on 21 metals, its reflectance near 633 nm missed the measured one by 4 percentage points in the median, but by 19 to 28 in copper, TiN and AuAl₂, and in an earlier test by 38 in VN."}, "notes": ["The spectrum is that of independent particles, without local fields or spin–orbit coupling. The free electrons' damping isn't calculated, but taken as 0.1 eV. The transitions between bands are smeared by 0.1 eV, and their lifetimes, which would smooth peaks and dips, are left out.", "A reflectance is a flat surface's at normal incidence, and the colour is that of its mirror reflection in daylight. They and ε are means over polarisations. The film is free-standing and has that mean ε, and the sunlight is AM1.5G. The sphere is far smaller than the wavelength, and a value for a range is a mean over photon energy.", "r²SCAN puts the filled d bands of Cu too high, so any transitions from them begin too low, in a true metal by some tenths of an eV.", "The lowest plasmon is taken as the first energy at which ε₁ rises through zero with an ε₂ under 2, or under 5 if that zero is sharp. The strongest peak of energy loss can lie far higher. Over 8 eV ε₁ often grazes zero, so the plasmon can be many eV wide, and another zero could have counted. Its energy hasn't been tested against measurement."], "structure": {"cell": {"a": 8.837, "b": 3.859, "c": 8.331, "beta": 109.72}, "sites": [["Zr", "4i", 0.3314, 0, 0.7733], ["Pd", "2a", 0, 0, 0], ["Pd", "4i", 0.3355, 0, 0.436], ["Cu", "4i", 0.0016, 0, 0.6637], ["Cu", "4i", 0.3345, 0, 0.1082]], "relaxed_in": "r²SCAN", "starting_structure": "a calculated one from the Alexandria database"}, "values": {"unscreened_plasma_energy_of_free_electrons_eV": 3.68, "least_unscreened_plasma_energy_over_polarisations_eV": 3.26, "polarisation_of_plasmon_and_onset": "in the direction in which the crystal conducts best", "lowest_plasmon_eV": 12.86, "interband_onset_eV": null, "reflectance_percent": {"450 nm": 53, "550 nm": 50, "633 nm": 50, "650 nm": 50}, "permittivity_at_633_nm": {"ε1": 7.4, "ε2": 20}, "interband_ε2": {"0.5 eV": 40, "0.75 eV": 34, "1 eV": 29, "1.25 eV": 22, "1.5 eV": 19, "2 eV": 20, "3 eV": 18, "5 eV": 9.8}, "colour_CIELAB": {"L*": 76, "a*": 0, "b*": -2, "C*": 2}, "sunlight_absorbed_by_an_opaque_piece_percent": 46, "daylight_through_a_10_nm_film_percent": 22, "width_of_hyperbolic_range_eV": 0.0, "absorption_of_a_small_sphere_in_water_um2_per_um3": {"400 to 700 nm": 11, "700 to 1350 nm": 5.2}, "mean_interband_ε2_from_800_to_2500_nm": 28}, "ground_state": {"method": "r²SCAN", "program": "dft", "energy_above_hull_meV_per_atom": 102, "magnetic_order": "none"}, "notes_on_the_results": {"notes": ["The free electrons' plasma energy is 3.68 eV (4.1 along b, 3.6 at 51° from a and 3.3 at 31° from c). The plasmon is given for light polarised in the direction in which the crystal conducts best. That polarisation's ε₁ first rises through zero at 1.23 eV, but with an ε₂ of 26 that is too damped to count as a plasmon. The lowest zero that is sharp, or has little loss, is the plasmon at 12.86 eV.", "For light polarised in the direction in which the crystal conducts best, the ε₂ of the transitions between bands is already over 1 at 0.3 eV, the lowest energy that is looked at, so no onset is given. A clear window, in which it stays under 1 just above the plasmon, is looked for only where the plasmon lies under 5 eV.", "At 633 nm, depending on the polarisation, the reflectance runs from 47 to 53%, a contrast of 7 points by the unrounded values.", "The absorption of a small sphere of it in water has no strong, clear peak between 0.5 and 5 eV, but rises to 55 μm² per μm³ by 5 eV. The sphere's plasmon needs ε₁ near −3.5 and a small ε₂.", "From 2.61 eV to 3.69 eV, ε₁ is negative for one polarisation and positive for another, and that is the widest of several such stretches. But to count as hyperbolic it has to be larger in size than ε₂ in both, and no such range is 0.05 eV wide. Within that stretch it comes nearest at 3.32 eV, where ε is −1.7 + 19i at 5° from a and 1.5 + 17i nearly perpendicular to the ab plane."]}, "run_times": {"this_property": ["r²SCAN single point with independent-particle optics (9 atoms, 480 k-points, 240-point k-mesh for the optics, 145 bands, k·p interpolation between the k-points): 2.6 min on 4 vCPUs (Intel Xeon)."]}}